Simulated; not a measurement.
{"formula": "ZnInGaO4", "space_group": "R3m", "property": "point defect", "of": {"defect": "Cd on Zn's site"}, "method": {"name": "HSE06 supercell at one k-point, with the atoms relaxed from where r²SCAN left them after a search in PBEsol, and corrected for its size", "program": "VASP 6.6.1, with our DFT code for the band gap and the permittivities, and pydefect 0.10.1 for the correction", "known_error": "This sort of defect wasn't checked systematically, but donors' levels deeper than 0.1 eV were 0.3 eV from measured ones on average, and anion vacancies' 0.5 eV; those tests had no relaxation in the hybrid. This method failed a later check on impurities of many sorts, though it would have passed without the cases in Ge. It missed 11 of 52 measured levels, and we allowed at most a fifth. With each missed one put at a band edge, it was off by 17% of the gap on average, and a guess of mid-gap by 24%. That leaves out 54 more, which it hadn't settled or hadn't been run for. Of the 33 in hosts other than Ge it missed 2, and was off by 9%, against that guess's 24%."}, "notes": ["Charges from +2 to −2 were calculated, in a supercell of 63 atoms whose images lie 9.9 Å apart. There, at one mean-value k-point, away from Γ, VASP relaxed 20 defect structures with PBEsol, and then, with r²SCAN, the best at each charge that the defect held. A relaxation stops, often at its first step in the second functional, once it is predicted to gain under 4 meV more in the first or 8 meV in the second, and that gain is counted. One that runs out of steps may have up to 50 meV left. The size correction (after Kumagai and Oba) uses a static permittivity of 9.4 to 13.0 by axis.", "An electron that might trap itself beside it wasn't sought. Only the nearest neighbours are listed, so longer bonds may be left out.", "The remaining notes are on the crystal's structure and ground state.", "The gap of an oxide of Zn, Cd, In or tetravalent Sn in r²SCAN is often half the real one."], "structure": {"cell": {"a": 3.311, "c": 25.764}, "sites": [["Zn", "3a", 0, 0, 0], ["In", "3a", 0, 0, 0.2157], ["Ga", "3a", 0, 0, 0.4316], ["O", "3a", 0, 0, 0.0977], ["O", "3a", 0, 0, 0.3553], ["O", "3a", 0, 0, 0.5074], ["O", "3a", 0, 0, 0.9235]], "relaxed_in": "r²SCAN", "starting_structure": "a calculated one from the Materials Project"}, "values": {"stable_charges": null, "transition_levels": null}, "ground_state": {"method": "r²SCAN", "program": "our DFT code", "energy_above_hull_meV_per_atom": 22, "magnetic_order": "none"}, "notes_on_the_results": {"notes": ["The defect's levels aren't settled, since the search for a trapped hole found only one that has at most a quarter of its orbital on any one atom, and whose depth this method can't give. Such a carrier can still be a small polaron that one atom shares with its neighbours. By r²SCAN or r²SCAN+rVV10, with the self-interaction taken out, most that we examined had over two thirds of their orbital on seven atoms. What follows is what came out all the same, and none of it is settled.", "VASP then relaxed the perfect cell and two of the defect's structures in HSE06, on the same lattice. The perfect cell's atoms moved by up to 0.02 Å, which gained 0.02 eV, and the defect's structures were given the same moves beforehand. The valence-band top is the perfect cell's highest level, moved by r²SCAN's step from its k-point to the true top. The gap of 3.03 eV is HSE06's by our DFT code on r²SCAN's structure, plus the 0.02 eV by which relaxing widened it at the cell's k-point.", "As the Fermi level rises through the gap, the defect's charge goes from +1 to 0. (+1/0) lies 0.04 eV above the valence-band top and 2.99 eV below the conduction-band bottom.", "Counting from the valence-band top, the study from r²SCAN's energies, in HSE06's gap of 3.01 eV on r²SCAN's structure, has no level in the gap.", "At a charge of 0, it has 5 O at 2.11 to 2.48 Å, where Zn had 5 O at 1.98 to 2.53 Å. At a charge of +1, with one unpaired electron and 50% of the atoms' spin on one O, it has 5 O at 2.10 to 2.40 Å, where Zn had 5 O at 1.98 to 2.53 Å.", "The defect's own relaxation in HSE06 gained 0.08 eV at +1 and 0.01 eV at 0. At a charge of +1 the hybrid started from a structure that may spread the hole too far in so polar a crystal, so its level may be deeper.", "No functional gave this defect settled charges or levels, so there are none to compare.", "Across a series of dopants on Zn's site in this crystal, r²SCAN, HSE06 and DD-RSH-CAM mostly agree on the trend of the levels that all three give as values. Among 15 dopants, 74 pairs of those levels have the same charges and lie at least 5% of the gap apart in some functional, and all three put 62 of these pairs in the same order. That leaves out any level that one of them doesn't settle, on which they may agree less. On whether a dopant can turn positive, negative, both or neither anywhere in the gap, they agree for 13 of the 15 whose stable charges all three give."]}, "run_times": {"this_property": ["Our DFT code, r²SCAN single point (7 atoms, 121 k-points): 4 s on 4 vCPUs (AMD EPYC).", "Our DFT code, HSE06 single point with band energies (7 atoms, 121 k-points, bands at 3 k-points): 31 s on 16 vCPUs (AMD EPYC).", "Our DFT code, r²SCAN single point with band energies (7 atoms, 432 k-points, bands at 4 k-points): 5 s on 4 vCPUs (AMD EPYC).", "Our DFT code, r²SCAN DFPT Γ-point phonons, permittivity and Born charges with their ground state (7 atoms, 256 k-points, further k-points of its own for the field's response): 15 s on 16 vCPUs (AMD EPYC).", "pydefect, finite-size charge corrections, 26 runs: 2 to 5 s each on 4 vCPUs, summing to 70 s.", "Its runs, timed or not, include those on the perfect crystal, and the semilocal search for the defect's structures."]}}